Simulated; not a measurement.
{"formula": "ZnS", "space_group": "R3m", "property": "electric field gradients and quadrupole couplings", "method": {"name": "r²SCAN", "program": "dft", "known_error": "In our tests on 74 crystals, 83 quadrupole couplings of various elements lay typically 10% from the measured ones, and within 25% four times in five, though small ones can be far off."}, "notes": ["The gradients are for atoms at rest. Vzz is the tensor's principal value of largest size. A coupling is the size of eQVzz/h, for the isotope's tabulated quadrupole moment Q (Stone, IAEA, INDC(NDS)-0833, 2021). A site's number counts its element's sites in the structure's order.", "The remaining notes are on the crystal's structure and ground state.", "The gap in r²SCAN is typically 20 to 30% too narrow, by our tests."], "structure": {"cell": {"a": 3.81, "c": 168.079}, "sites": [["Zn", "3a", 0, 0, 0], ["Zn", "3a", 0, 0, 0.0371], ["Zn", "3a", 0, 0, 0.0926], ["Zn", "3a", 0, 0, 0.1482], ["Zn", "3a", 0, 0, 0.1852], ["Zn", "3a", 0, 0, 0.2408], ["Zn", "3a", 0, 0, 0.2963], ["Zn", "3a", 0, 0, 0.3519], ["Zn", "3a", 0, 0, 0.4074], ["Zn", "3a", 0, 0, 0.463], ["Zn", "3a", 0, 0, 0.5371], ["Zn", "3a", 0, 0, 0.5926], ["Zn", "3a", 0, 0, 0.6482], ["Zn", "3a", 0, 0, 0.7223], ["Zn", "3a", 0, 0, 0.7778], ["Zn", "3a", 0, 0, 0.8334], ["Zn", "3a", 0, 0, 0.8889], ["Zn", "3a", 0, 0, 0.9445], ["S", "3a", 0, 0, 0.0139], ["S", "3a", 0, 0, 0.051], ["S", "3a", 0, 0, 0.1065], ["S", "3a", 0, 0, 0.162], ["S", "3a", 0, 0, 0.1991], ["S", "3a", 0, 0, 0.2547], ["S", "3a", 0, 0, 0.3102], ["S", "3a", 0, 0, 0.3658], ["S", "3a", 0, 0, 0.4213], ["S", "3a", 0, 0, 0.4769], ["S", "3a", 0, 0, 0.551], ["S", "3a", 0, 0, 0.6065], ["S", "3a", 0, 0, 0.662], ["S", "3a", 0, 0, 0.7361], ["S", "3a", 0, 0, 0.7917], ["S", "3a", 0, 0, 0.8473], ["S", "3a", 0, 0, 0.9028], ["S", "3a", 0, 0, 0.9584]], "relaxed_in": "r²SCAN", "starting_structure": "a calculated one from the Materials Project"}, "values": {"sites": {"Zn1": {"Vzz_1e21_V_per_m2": 0.023, "asymmetry": 0.0, "Vzz_axis": "along c (towards a neighbouring S)", "isotope": "67Zn", "quadrupole_coupling_size_MHz": 0.067, "highest_NQR_line_MHz": 0.02}, "Zn2": {"Vzz_1e21_V_per_m2": 0.039, "asymmetry": 0.0, "Vzz_axis": "along c (towards a neighbouring S)", "isotope": "67Zn", "quadrupole_coupling_size_MHz": 0.115, "highest_NQR_line_MHz": 0.034}, "Zn3": {"Vzz_1e21_V_per_m2": 0.008, "asymmetry": 0.0, "Vzz_axis": "along c (towards a neighbouring S)", "isotope": "67Zn", "quadrupole_coupling_size_MHz": 0.023, "highest_NQR_line_MHz": 0.007}, "Zn4": {"Vzz_1e21_V_per_m2": 0.023, "asymmetry": 0.0, "Vzz_axis": "along c (towards a neighbouring S)", "isotope": "67Zn", "quadrupole_coupling_size_MHz": 0.067, "highest_NQR_line_MHz": 0.02}, "Zn5": {"Vzz_1e21_V_per_m2": 0.038, "asymmetry": 0.0, "Vzz_axis": "along c (towards a neighbouring S)", "isotope": "67Zn", "quadrupole_coupling_size_MHz": 0.111, "highest_NQR_line_MHz": 0.033}, "Zn6": {"Vzz_1e21_V_per_m2": 0.007, "asymmetry": 0.0, "Vzz_axis": "along c (towards a neighbouring S)", "isotope": "67Zn", "quadrupole_coupling_size_MHz": 0.022, "highest_NQR_line_MHz": 0.006}, "Zn7": {"Vzz_1e21_V_per_m2": 0.007, "asymmetry": 0.0, "Vzz_axis": "along c (towards a neighbouring S)", "isotope": "67Zn", "quadrupole_coupling_size_MHz": 0.02, "highest_NQR_line_MHz": 0.006}, "Zn8": {"Vzz_1e21_V_per_m2": -0.079, "asymmetry": 0.0, "Vzz_axis": "along c (towards a neighbouring S)", "isotope": "67Zn", "quadrupole_coupling_size_MHz": 0.233, "highest_NQR_line_MHz": 0.07}, "Zn9": {"Vzz_1e21_V_per_m2": 0.008, "asymmetry": 0.0, "Vzz_axis": "along c (towards a neighbouring S)", "isotope": "67Zn", "quadrupole_coupling_size_MHz": 0.025, "highest_NQR_line_MHz": 0.008}, "Zn10": {"Vzz_1e21_V_per_m2": 0.006, "asymmetry": 0.0, "Vzz_axis": "along c (towards a neighbouring S)", "isotope": "67Zn", "quadrupole_coupling_size_MHz": 0.017, "highest_NQR_line_MHz": 0.005}, "Zn11": {"Vzz_1e21_V_per_m2": 0.008, "asymmetry": 0.0, "Vzz_axis": "along c (towards a neighbouring S)", "isotope": "67Zn", "quadrupole_coupling_size_MHz": 0.025, "highest_NQR_line_MHz": 0.007}, "Zn12": {"Vzz_1e21_V_per_m2": 0.008, "asymmetry": 0.0, "Vzz_axis": "along c (towards a neighbouring S)", "isotope": "67Zn", "quadrupole_coupling_size_MHz": 0.023, "highest_NQR_line_MHz": 0.007}, "Zn13": {"Vzz_1e21_V_per_m2": 0.006, "asymmetry": 0.0, "Vzz_axis": "along c (towards a neighbouring S)", "isotope": "67Zn", "quadrupole_coupling_size_MHz": 0.017, "highest_NQR_line_MHz": 0.005}, "Zn14": {"Vzz_1e21_V_per_m2": 0.01, "asymmetry": 0.0, "Vzz_axis": "along c (towards a neighbouring S)", "isotope": "67Zn", "quadrupole_coupling_size_MHz": 0.028, "highest_NQR_line_MHz": 0.008}, "Zn15": {"Vzz_1e21_V_per_m2": 0.007, "asymmetry": 0.0, "Vzz_axis": "along c (towards a neighbouring S)", "isotope": "67Zn", "quadrupole_coupling_size_MHz": 0.021, "highest_NQR_line_MHz": 0.006}, "Zn16": {"Vzz_1e21_V_per_m2": -0.08, "asymmetry": 0.0, "Vzz_axis": "along c (towards a neighbouring S)", "isotope": "67Zn", "quadrupole_coupling_size_MHz": 0.235, "highest_NQR_line_MHz": 0.071}, "Zn17": {"Vzz_1e21_V_per_m2": 0.007, "asymmetry": 0.0, "Vzz_axis": "along c (towards a neighbouring S)", "isotope": "67Zn", "quadrupole_coupling_size_MHz": 0.021, "highest_NQR_line_MHz": 0.006}, "Zn18": {"Vzz_1e21_V_per_m2": 0.007, "asymmetry": 0.0, "Vzz_axis": "along c (towards a neighbouring S)", "isotope": "67Zn", "quadrupole_coupling_size_MHz": 0.022, "highest_NQR_line_MHz": 0.007}, "S1": {"Vzz_1e21_V_per_m2": 0.076, "asymmetry": 0.0, "isotope": "33S", "quadrupole_coupling_size_MHz": 0.128, "highest_NQR_line_MHz": 0.064}, "S2": {"Vzz_1e21_V_per_m2": 0.012, "asymmetry": 0.0, "isotope": "33S", "quadrupole_coupling_size_MHz": 0.02, "highest_NQR_line_MHz": 0.01}, "S3": {"Vzz_1e21_V_per_m2": 0.005, "asymmetry": 0.0, "isotope": "33S", "quadrupole_coupling_size_MHz": 0.0087, "highest_NQR_line_MHz": 0.0043}, "S4": {"Vzz_1e21_V_per_m2": 0.079, "asymmetry": 0.0, "isotope": "33S", "quadrupole_coupling_size_MHz": 0.132, "highest_NQR_line_MHz": 0.066}, "S5": {"Vzz_1e21_V_per_m2": 0.013, "asymmetry": 0.0, "isotope": "33S", "quadrupole_coupling_size_MHz": 0.021, "highest_NQR_line_MHz": 0.011}, "S6": {"Vzz_1e21_V_per_m2": 0.0}, "S7": {"Vzz_1e21_V_per_m2": 0.0}, "S8": {"Vzz_1e21_V_per_m2": 0.2, "asymmetry": 0.0, "isotope": "33S", "quadrupole_coupling_size_MHz": 0.336, "highest_NQR_line_MHz": 0.168}, "S9": {"Vzz_1e21_V_per_m2": 0.005, "asymmetry": 0.0, "isotope": "33S", "quadrupole_coupling_size_MHz": 0.0085, "highest_NQR_line_MHz": 0.0043}, "S10": {"Vzz_1e21_V_per_m2": 0.006, "asymmetry": 0.0, "isotope": "33S", "quadrupole_coupling_size_MHz": 0.01, "highest_NQR_line_MHz": 0.005}, "S11": {"Vzz_1e21_V_per_m2": 0.0}, "S12": {"Vzz_1e21_V_per_m2": 0.0}, "S13": {"Vzz_1e21_V_per_m2": 0.0}, "S14": {"Vzz_1e21_V_per_m2": 0.005, "asymmetry": 0.0, "isotope": "33S", "quadrupole_coupling_size_MHz": 0.009, "highest_NQR_line_MHz": 0.0045}, "S15": {"Vzz_1e21_V_per_m2": 0.006, "asymmetry": 0.0, "isotope": "33S", "quadrupole_coupling_size_MHz": 0.0097, "highest_NQR_line_MHz": 0.0049}, "S16": {"Vzz_1e21_V_per_m2": 0.2, "asymmetry": 0.0, "isotope": "33S", "quadrupole_coupling_size_MHz": 0.338, "highest_NQR_line_MHz": 0.169}, "S17": {"Vzz_1e21_V_per_m2": 0.0}, "S18": {"Vzz_1e21_V_per_m2": 0.0}}}, "ground_state": {"method": "r²SCAN", "program": "dft", "energy_above_hull_meV_per_atom": 0, "magnetic_order": "none"}, "notes_on_the_results": {"notes": ["At S6, S7, S11, S12, S13, S17 and S18, Vzz is under 0.005 in size, and is counted as zero."]}, "run_times": {"this_property": ["r²SCAN single point with electric field gradients (36 atoms, 100 k-points): 47 s on 16 vCPUs (Intel Xeon)."]}}